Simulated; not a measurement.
{"formula": "Ga2TeS2", "space_group": "I4_1md", "property": "lattice thermal conductivity", "of": {"temperature_K": 300}, "method": {"name": "the phonons' Boltzmann equation with three-phonon, four-phonon and isotope scattering, and wave-like tunnelling between branches, on forces from r²SCAN+rVV10", "program": "The DFT code, phono3py 4.13 and FourPhonon 1.3, with our own scripts for the force constants", "known_error": "In our test of r²SCAN near 300 K on 44 crystals that are bonded in three dimensions, it lay typically 13% above single crystals' measured values and 50% above polycrystals', and one in ten was off by a factor of 2."}, "notes": ["The crystal is taken as perfectly ordered, and any mixing of its elements on one kind of site, as in a solid solution, would usually lower the conductivity, and greatly if their masses differ widely.", "The conductivity is a mean over directions, for the perfect lattice as it is at 0 K, whether or not that survives to this temperature.", "The force constants were fitted to the forces in 128 randomly displaced supercells, with Born charges found by perturbation theory with r²SCAN.", "The strongest bonds set the cubic forces' share, which says little of a loosely held atom.", "The carriers' medians are weighted by the heat that each mode carries, and that of the free path needn't be the product of the other two. These medians follow whichever modes still carry the heat, so more scattering can raise them.", "Branches are counted from the lowest at each wavevector.", "The phonons' mesh has 810 wavevectors, and a listed mode's share of the heat is that of all its equivalent wavevectors together. The modes nearest Γ also stand for the longer waves that the mesh misses, so their shares, and those of the lowest frequencies, depend on the mesh.", "Tunnelling between branches is in the conductivity, and is left out of the shares of the heat and of the medians.", "The grains' walls are taken to scatter every phonon. The values by axis within one grain have the bulk crystal's tunnelling.", "Wavevectors q are in the reciprocal axes of the conventional cell.", "The values leave out spin–orbit coupling.", "The remaining notes are on the crystal's structure and ground state.", "The gap in r²SCAN+rVV10 is typically 20 to 30% too narrow, by our tests.", "With spin–orbit coupling a gap in r²SCAN+rVV10 is usually too narrow, so it needn't be nearer the real one than the gap without."], "values": {"conductivity_W_per_m_K": 4.4, "conductivity_by_axis_W_per_m_K": {"a": 4.3, "b": 4.3, "c": 4.5}, "isotopically_pure_conductivity_W_per_m_K": 4.5, "conductivity_in_100_nm_grains_W_per_m_K": 2.0, "conductivity_by_axis_within_one_100_nm_grain_W_per_m_K": {"a": 2.1, "b": 2.1, "c": 1.9}, "frequency_below_which_heat_is_carried_in_100_nm_grains_cm-1": {"50%": 46, "90%": 159}, "percent_of_heat_by_the_lowest_three_branches_in_100_nm_grains": 55, "lattice_thermal_diffusivity_mm2_per_s": 2.9, "isochoric_heat_capacity_MJ_per_m3_K": 1.49, "heat_carriers": {"median_free_path_nm": 150, "median_speed_km_per_s": 2.0, "median_lifetime_ps": 63, "percent_of_heat_capacity_that_carries_half_the_heat": 0.37}, "frequency_below_which_heat_is_carried_cm-1": {"50%": 27, "90%": 88}, "percent_of_heat_by_frequency_cm-1": {"0 to 20": 25, "20 to 40": 45, "40 to 60": 11, "60 to 80": 8, "80 to 100": 2, "100 to 120": 1, "120 to 140": 1, "140 to 160": 2, "over 160": 5}, "percent_of_heat_by_branch": {"1": 20, "2": 33, "3": 25, "4": 2, "5": 6, "6": 2, "7 to 30": 13}, "modes_that_carry_the_most_heat": [{"branch": 3, "at": "q = (1/9, 0, 0)", "equivalent_wavevectors": 4, "frequency_cm-1": 21, "speed_km_per_s": 3.7, "lifetime_ps": 200, "percent_of_heat": 8.3}, {"branch": 2, "at": "q = (1/9, 0, 1/5)", "equivalent_wavevectors": 8, "frequency_cm-1": 20, "speed_km_per_s": 2.3, "lifetime_ps": 180, "percent_of_heat": 5.8}, {"branch": 2, "at": "q = (1/9, 1/9, 0)", "equivalent_wavevectors": 4, "frequency_cm-1": 18, "speed_km_per_s": 2.3, "lifetime_ps": 360, "percent_of_heat": 5.2}, {"branch": 3, "at": "q = (1/9, 0, 1/5)", "equivalent_wavevectors": 8, "frequency_cm-1": 30, "speed_km_per_s": 3.0, "lifetime_ps": 63, "percent_of_heat": 3.7}, {"branch": 3, "at": "q = (0, 0, 1/5)", "equivalent_wavevectors": 2, "frequency_cm-1": 25, "speed_km_per_s": 3.5, "lifetime_ps": 140, "percent_of_heat": 3.6}, {"branch": 2, "at": "q = (1/9, 0, 0)", "equivalent_wavevectors": 4, "frequency_cm-1": 13, "speed_km_per_s": 2.4, "lifetime_ps": 200, "percent_of_heat": 3.6}, {"branch": 1, "at": "q = (1/9, 1/9, 1/5)", "equivalent_wavevectors": 8, "frequency_cm-1": 22, "speed_km_per_s": 2.1, "lifetime_ps": 110, "percent_of_heat": 2.7}, {"branch": 1, "at": "q = (1/9, 0, 1/5)", "equivalent_wavevectors": 8, "frequency_cm-1": 18, "speed_km_per_s": 1.9, "lifetime_ps": 120, "percent_of_heat": 2.6}], "heat_capacity_weighted_anharmonic_linewidth_percent_of_frequency": 1.1, "cubic_forces_at_classical_thermal_displacements_percent_of_harmonic": 18, "four_phonon_percent_of_heat_carrying_phonons_scattering": 11, "tunnelling_percent_of_conductivity": 2}, "structure": {"cell": {"a": 7.079, "c": 10.117}, "sites": [["Ga", "8b", 0, 0.2222, 0], ["Te", "4a", 0, 0, 0.5883], ["S", "8b", 0, 0.2579, 0.2248]], "relaxed_in": "r²SCAN+rVV10", "starting_structure": "a calculated one from the Materials Project"}, "ground_state": {"method": "r²SCAN+rVV10", "program": "dft", "energy_above_hull_meV_per_atom": 0, "magnetic_order": "none"}, "notes_on_the_results": {"notes": ["The conductivity would be 14% higher without four-phonon scattering, and 1% lower in the relaxation-time approximation.", "Our own correction for the longest sound waves, which phono3py's mesh samples poorly, gives 17% of the conductivity.", "Tunnelling isn't calculated again for the mean values without four-phonon scattering, with one isotope of each element and in grains, but is held at 0.08 W/(m K).", "By the fitted force constants, the lowest optical mode at Γ is 55 cm⁻¹, moving the atoms mostly perpendicular to c, with 85% of its kinetic energy on Te and 11% on Ga; and the lowest mode of the waves that double the cell, at q = (1/2, 0, 1/2), is 37 cm⁻¹, moving the atoms mostly perpendicular to c, with 54% of its kinetic energy on Te, 32% on Ga and 14% on S. Under 40 cm⁻¹ the fit can be off by tens of cm⁻¹, and can hide a weak instability.", "A separate calculation of its harmonic spectrum, by frozen waves, found no imaginary mode at its own wavevectors."]}, "run_times": {"this_property": ["Drawing of randomly displaced supercells: 1 s on 4 vCPUs (AMD EPYC).", "r²SCAN+rVV10 single point, 132 runs: from 7 s (40 atoms, 2×2×2 k-mesh) to 26 s (30 atoms, 32 k-points) on 16 vCPUs (AMD EPYC), summing to 30 min.", "r²SCAN DFPT permittivity and Born charges with their ground state (10 atoms, 75 k-points, further k-points of its own for the field's response): 14 s on 16 vCPUs (AMD EPYC).", "phono3py and FourPhonon, phonon Boltzmann transport with three-phonon scattering and randomly sampled four-phonon processes, after a fit of force constants to given forces (10 atoms, 810 three-phonon q-points): 1.9 min on 16 vCPUs (AMD EPYC).", "Together these used 8.4 vCPU-hours."]}}